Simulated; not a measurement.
{"formula": "Fe2Co3", "space_group": "I4/mmm", "property": "Raman spectrum", "method": {"name": "harmonic modes at Γ, from force constants by displacements in r²SCAN", "program": "The DFT code, with our own scripts for the modes and their symmetries", "known_error": "In our tests on 8 metals, half of 23 measured Raman lines were met within 2.1%, but three were 13 to 15% off."}, "notes": ["The lines' areas aren't calculated.", "Scattering by magnons is left out.", "The k-points can move a metal's low modes far: in our tests a denser mesh raised one by half in one metal, and made a large imaginary one real in another.", "The remaining notes are on the crystal's structure and ground state.", "r²SCAN can give a metal moments that are too large, or that the real one lacks, and can choose the wrong order."], "caution": "Some of these results are doubtful; see the notes after them.", "structure": {"cell": {"a": 2.826, "c": 14.147}, "sites": [["Fe", "4e", 0, 0, 0.399], ["Co", "2a", 0, 0, 0], ["Co", "4e", 0, 0, 0.199]], "relaxed_in": "r²SCAN", "starting_structure": "a calculated one from the Alexandria database"}, "values": {"lines_allowed_by_symmetry": 4, "strongest_line_cm-1": null, "strongest_line_percent_of_area": null, "strongest_line_efficiency_1e-9_per_cm_per_sr": null, "total_efficiency_1e-9_per_cm_per_sr": null, "lines": [{"frequency_cm-1": 179, "symmetry": "Eg", "kinetic_energy_and_motion": "Fe 59%, Co 41%"}, {"frequency_cm-1": 247, "symmetry": "A1g", "kinetic_energy_and_motion": "Co 59%, Fe 41%"}, {"frequency_cm-1": 255, "symmetry": "Eg", "kinetic_energy_and_motion": "Co 59%, Fe 41%"}, {"frequency_cm-1": 305, "symmetry": "A1g", "kinetic_energy_and_motion": "Fe 59%, Co 41%"}], "optical_modes_by_where_symmetry_allows_them": {"Raman": "2A1g + 2Eg", "infrared": "2A2u + 2Eu"}}, "ground_state": {"method": "r²SCAN", "program": "dft", "energy_above_hull_meV_per_atom": 0, "magnetic_order": "ferromagnetic"}, "notes_on_the_results": {"notes": ["In r²SCAN the crystal has no gap, so any laser would be in resonance.", "A separate calculation of its harmonic spectrum, by frozen waves, found no imaginary mode at its own wavevectors."]}, "run_times": {"this_property": ["r²SCAN finite-difference Γ-point phonons with their ground state (5 atoms, 1,600 k-points, spin-polarised): 4.4 min on 16 vCPUs (Intel Xeon)."]}}